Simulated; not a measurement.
{"formula": "FeIr3", "space_group": "Pm-3m", "property": "relaxed structure and formation energy", "method": {"name": "r²SCAN", "program": "our DFT code", "known_error": "On magnetic metals in our tests, it missed measured formation enthalpies by 0.08 eV per atom and volumes by 2% on average. Its competing phases and elements may have used one too. Put on one zero, their energies agreed within 0.13 meV per atom in nine of ten, but about one magnetic run in fifty ended in another state."}, "notes": ["A learned potential took the relaxation's first steps, and DFT finished it. No distortion of lower symmetry was looked for, except any that an order of spins or orbitals brings, so the crystal may be unstable against one.", "The values with spin–orbit coupling rest on a further run, with no atom moved and the spins started along c. All the others leave it out.", "The hull is built from a list of measured and predicted phases of these elements, in the same method. Most of those were relaxed by a learned potential and then loosely by DFT, which in a few left the potential's cell as it was.", "In our tests the cohesive energies of 22 transition metals missed by 0.4 eV per atom on average, and a compound carries its elements' errors in proportion.", "The states at the Fermi level are averaged over about 0.1 eV.", "The formation energy is relative to ferromagnetic bcc Fe and fcc Ir.", "A real form can lie above another if it is made at high pressure or temperature. DFT can also misrank two forms, as r²SCAN puts rutile above anatase, and hcp Co above bcc.", "r²SCAN puts the magnetic metals Cr, Fe and Co too low in energy beside many of their compounds, so one that has been made can seem unstable, most of all where that element is among its competing phases. In our tests, the formation energies of CoSb, Co₂P, Zr₂Co, HfCo₂, FeGe, FeSi and Cr₃Si lay about 0.1 to 0.2 eV per atom above measured ones, but those of Pt's alloys with Cr or Fe (CrPt₃, FePt, FePt₃ and Fe₃Pt) lay about as far below.", "r²SCAN can give a metal moments that are too large, or that the real one lacks, and can choose the wrong order."], "caution": "Some of these results are doubtful; see the notes after them.", "structure": {"cell": {"a": 3.806}, "sites": [["Fe", "1a", 0, 0, 0], ["Ir", "3c", 0, 0.5, 0.5]], "relaxed_in": "r²SCAN", "before_relaxation": {"source": "a calculated one from the Materials Project", "space_group": "Pm-3m", "cell": {"a": 3.818}, "sites": [["Fe", "1a", 0, 0, 0], ["Ir", "3c", 0, 0.5, 0.5]]}}, "values": {"formation_energy_eV_per_atom": -0.083, "energy_above_hull_meV_per_atom": 31, "cohesive_energy_eV_per_atom": 6.59, "band_gap_eV": 0.0, "states_at_fermi_level_per_eV_per_atom": 0.93, "unenhanced_sommerfeld_coefficient_mJ_per_K2_per_mol_of_atoms": 2.2, "density_g_per_cm3": 19.05, "volume_Å3_per_atom": 13.78, "magnetic_order": "antiferromagnetic", "kind_of_order_is_decided_in_this_method": true, "net_moment_μB_per_formula_unit": 0.0, "formation_energy_with_spin_orbit_eV_per_atom": -0.088, "band_gap_with_spin_orbit_eV": 0.0, "states_at_fermi_level_with_spin_orbit_per_eV_per_atom": 0.93, "dimensions_of_bonding": 3, "is_polar": false, "nearest_neighbours_Å": {"Fe–Ir": 2.69}, "neighbours": {"Fe": "12 Ir at 2.69 Å [cuboctahedron]", "Ir": "4 Fe at 2.69 Å and 8 Ir at 2.69 Å [cuboctahedron]"}, "shortest_distances_of_other_pairs_Å": {"Fe–Fe": 3.81}, "lowest_mixture_of_other_formulas": [{"formula": "FeIr7", "space_group": "Fm-3m", "share_of_atoms": 0.667, "formation_energy_eV_per_atom": -0.071, "structure_is_from": "Alexandria"}, {"formula": "FeIr", "space_group": "Pm-3m", "share_of_atoms": 0.333, "formation_energy_eV_per_atom": -0.2, "structure_is_by_analogy": true}], "energy_above_that_mixture_meV_per_atom": 31}, "measured": ["Measured: density 19.3 g/cm³ (chengdeite, X-ray density)."], "repeats": [{"of": "relaxation and ground state", "report": ["VASP relaxed FeIr₃ again in r²SCAN, from our DFT code's structure but with its own starting spins, with VASP's own PAW files and energies of the elements. Our DFT code's values are in brackets.", "It has space group Pm-3m, with a = 3.805 Å (3.806 Å).", "Formation energy: −0.085 eV per atom (−0.083).", "Volume: 13.78 Å³ per atom (13.78).", "Net moment: 0.00 μB per formula unit (0.00).", "Largest site moment: 3.21 μB (3.21).", "Magnetism: antiferromagnetic, with no net moment. Spins are opposed in 1/3 of the Fe–Fe pairs at 3.81 Å and in 2/3 at 5.38 Å. The spins form alternating (100) layers, 3.8 Å apart. The moments within atomic spheres, whose radii are about 0.4 of each atom's shortest bond and so grow with it, are Fe ±3.21; Ir ±0.10 and 0.00 μB.", "This is the lowest state found from five collinear starts. On the structure relaxed from parallel spins, rougher runs with fewer k-points give the states these energies in meV per Fe, by the share of Fe–Fe pairs that are opposed: this order (1/3 at 3.81 Å), −52; 2/3 at 3.81 Å, −46; parallel, 0; all at 3.81 Å, +222. With each relaxed and with the full k-points, this state lies 56 meV per Fe below parallel spins. The list leaves out the state without moments, which lies at +933.", "This order strains the crystal by up to 0.6%, which is averaged out in the structure above.", "VASP gave no result for the bands, so that hasn't been repeated."], "run_times": {"this_calculation": ["The learned potential PET-OMat, finite-difference Hessian to precondition DFT's relaxation, 6 runs: from 9 s (8 atoms) to 15 s (4 atoms) on 4 vCPUs (Intel Xeon), summing to 64 s."]}}], "notes_on_the_results": {"notes": ["Another structure of this formula, one from the Materials Project in space group I4/mmm, lies 16 meV per atom below the crystal. That structure has a formation energy of −0.099 eV per atom and 13.8 Å³ per atom, and is listed with 4 atoms in its primitive cell. On its own mesh of k-points, that structure's gap is zero in r²SCAN.", "The relaxed crystal is itself among the listed phases, one from the Materials Project, and the Materials Project or the COD lists a sample in its space group.", "In its magnetic order, a distortion strains the crystal by up to 0.6%, which is averaged out in the structure that is given."]}, "run_times": {"relaxation_and_ground_state": ["Our DFT code, r²SCAN single point, 9 runs: from 3 s (4 atoms, 864 k-points, light settings) to 20 s (8 atoms, 810 k-points, spin-polarised) on 4 vCPUs (AMD EPYC), summing to 90 s.", "Our DFT code, r²SCAN relaxation (4 atoms, 686 k-points, spin-polarised, 5 steps): 7 s on 4 vCPUs (AMD EPYC).", "Our DFT code, r²SCAN relaxation, 3 runs (spin-polarised): from 6 s (8 atoms, 350 k-points, 4 steps) to 8 s (8 atoms, 384 k-points, 5 steps) on 16 vCPUs (AMD EPYC), summing to 21 s.", "Our DFT code, r²SCAN single point with band energies (8 atoms, 810 k-points, bands at 175 k-points, spin-polarised): 14 s on 16 vCPUs (AMD EPYC).", "Our DFT code, r²SCAN single point with density of states (8 atoms, 216 k-points, 1,728-point k-mesh for the density of states, spin-polarised): 10 s on 16 vCPUs (AMD EPYC).", "Our DFT code, r²SCAN+SOC single point with density of states (8 atoms, 216 k-points, 1,728-point k-mesh for the density of states): 76 s on 16 vCPUs (AMD EPYC).", "Together these used 39 vCPU-minutes."]}}